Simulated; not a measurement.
{"formula": "Tl2HfBr2Cl4", "space_group": "C2/m", "property": "band gap", "method": {"name": "HSE06, without phonons or spin–orbit coupling, but for the values that name the coupling", "program": "dft"}, "notes": ["The change that spin–orbit coupling makes to the gap is from HSE06 made self-consistent with it.", "In our tests on five halides of Tl or Pb, HSE06's gap with the coupling was 0.4 to 1.0 eV narrower than the measured one.", "Coordinates of k are in the reciprocal axes of the conventional cell."], "structure": {"cell": {"a": 12.6, "b": 7.009, "c": 7.064, "beta": 124.54}, "sites": [["Tl", "4i", 0.2475, 0, 0.7689], ["Hf", "2a", 0, 0, 0], ["Br", "4i", 0.2508, 0, 0.2951], ["Cl", "8j", 0.0201, 0.2452, 0.7773]], "relaxed_in": "r²SCAN+rVV10", "starting_structure": "a calculated one from the Alexandria database"}, "values": {"band_gap_eV": 4.46, "gap_type": "indirect", "valence_top_at": "zone-boundary point k = (0.5, 0.5, −0.5)", "conduction_bottom_at": "Γ", "least_direct_gap_eV": 4.66, "least_direct_gap_at": "zone-boundary point k = (0.5, 0.5, −0.5)", "band_gap_with_spin_orbit_eV": 4.38, "least_direct_gap_with_spin_orbit_eV": 4.48}, "ground_state": {"method": "r²SCAN+rVV10", "program": "dft", "energy_above_hull_meV_per_atom": 2, "band_gap_eV": 3.78, "band_gap_with_spin_orbit_eV": 3.68, "magnetic_order": "none"}, "notes_on_the_results": {"on_the_method": {"known_error": "In our tests on ten ionic halides to which it gave 4 to 6 eV, HSE06 was 1.1 to 2.6 eV narrower than the measured band gap."}}, "run_times": {"this_property": ["HSE06 single point with band energies, 2 runs (9 atoms): 11 s (3×3×3 k-mesh, bands at 7 k-points) and 11 s (16 k-points, bands at 1 k-point) on 16 vCPUs.", "HSE06+SOC single point with band energies (9 atoms, 16 k-points, bands at 1 k-point): 37 s on 16 vCPUs (Intel Xeon).", "Together these used 16 vCPU-minutes."]}}